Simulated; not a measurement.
{"formula": "C7H9ClN4O", "space_group": "P-1", "property": "effective masses", "method": {"name": "r²SCAN+rVV10 without spin–orbit coupling or phonons, as the bare bands' conductivity masses, averaged over each edge's carriers at 300 K", "program": "The DFT code and BoltzTraP2 26.3.1"}, "notes": ["A carrier's mass is the harmonic mean over directions.", "The distance to the next band is the least at one k-point, among the states within 0.1 eV of the edge.", "A density-of-states mass gives the effective density of states at 300 K, and can lie under the conductivity mass where a band isn't parabolic.", "Coordinates of k are in the reciprocal axes of the conventional cell.", "The remaining notes are on the crystal's structure and ground state.", "In a crystal of molecules, the gap in r²SCAN+rVV10 was typically 35 to 45% narrower than by G₀W₀ in our tests."], "values": {"electron_mass_mₑ": 8.8, "electron_masses_by_direction_mₑ": {"at 2° from a": 3.6, "at 20° from [01−1]": 24, "at 7° from [111]": 40}, "electron_density_of_states_mass_mₑ": 7.7, "effective_density_of_conduction_states_at_300_K_per_cm3": 5.4e+20, "conduction_bottom_at": "zone-boundary point k = (0.5, −0.5, 0)", "distance_to_the_next_conduction_band_eV": 0.01, "hole_mass_mₑ": 13, "hole_masses_by_direction_mₑ": {"at 2° from [1−10]": 6.7, "at 34° from [110]": 16, "at 15° from the normal to the ab plane": 42}, "hole_density_of_states_mass_mₑ": 10, "effective_density_of_valence_states_at_300_K_per_cm3": 8.1e+20, "valence_top_at": "zone-boundary point k = (0, 0.5, −0.5)", "distance_to_the_next_valence_band_eV": 0.06}, "structure": {"cell": {"a": 4.674, "b": 8.167, "c": 11.425, "alpha": 104.48, "beta": 94.71, "gamma": 103.41}, "sites": [["C", "2i", 0.0389, 0.159, 0.2895], ["C", "2i", 0.0998, 0.013, 0.3356], ["C", "2i", 0.1189, 0.1784, 0.1765], ["C", "2i", 0.0984, 0.5978, 0.8154], ["C", "2i", 0.1059, 0.7249, 0.6516], ["C", "2i", 0.192, 0.471, 0.8723], ["C", "2i", 0.3779, 0.9516, 0.1595], ["H", "2i", -0.0014, 0.3865, 0.8941], ["H", "2i", 0.1082, 0.0876, 0.6727], ["H", "2i", 0.178, 0.7219, 0.5632], ["H", "2i", 0.196, 0.0633, 0.4323], ["H", "2i", 0.286, 0.5172, 0.6614], ["H", "2i", 0.3382, 0.0926, 0.033], ["H", "2i", 0.3338, 0.545, 0.959], ["H", "2i", 0.312, 0.3921, 0.8145], ["H", "2i", 0.3793, 0.8413, 0.2989], ["O", "2i", 0.4633, 0.131, 0.8988], ["N", "2i", 0.0507, 0.2975, 0.1254], ["N", "2i", 0.1755, 0.6069, 0.7057], ["N", "2i", 0.2742, 0.0734, 0.1142], ["N", "2i", 0.3082, 0.9348, 0.2676], ["Cl", "2i", 0.4896, 0.6685, 0.4006]], "relaxed_in": "r²SCAN+rVV10", "starting_structure": "a measured one from the Crystallography Open Database"}, "ground_state": {"method": "r²SCAN+rVV10", "program": "dft", "energy_above_hull_meV_per_atom": 141, "magnetic_order": "none"}, "notes_on_the_results": {"notes": ["The remaining notes are on the crystal's structure and ground state.", "Its volume ends 7% smaller than in the measured structure from which it began. The calculation leaves out thermal and zero-point expansion."], "on_the_method": {"known_error": "We have no test on crystals of molecules or on bands as narrow as its electrons' and holes', whose masses depend strongly on the functional, and whose real carriers often hop as small polarons."}}, "run_times": {"this_property": ["r²SCAN+rVV10 single point with band energies, 4 runs (44 atoms, 30 k-points): from 13 s (bands at 76 k-points) to 29 s (bands at 320 k-points) on 16 vCPUs (AMD EPYC), summing to 88 s.", "BoltzTraP2, band interpolation and Boltzmann transport (44 atoms, 9 bands, 298 irreducible k-points): 4 s on 4 vCPUs (AMD EPYC).", "Together these used 24 vCPU-minutes."]}}